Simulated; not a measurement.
{"material": "amorphous Hf₀.₆Si₀.₄O₂ on Si", "family": "amorphous insulators on silicon, germanium and other cubic channels", "design": {"channel": "Si", "host": "Hf", "guest": "Si", "share": 0.4, "nitrogen": 0}, "what": "one cell of amorphous Hf₀.₆Si₀.₄O₂", "formula": "Hf21O70Si14", "method": "Quenched from the melt with the learned potential PET-MAD, which also gave the vibrations, and relaxed with its cell in r²SCAN (our DFT code). The gap with vibrations is from one snapshot, so its difference from the gap at rest is noisy. A gap is at Γ. It passes over one filled level for every 20 anions, and up to as many empty ones that are spread over fewer than ten atoms. The optical permittivity is from r²SCAN in VASP.", "check_against_measurements": {"summary": "This method failed its check, against internal photoemission from one group on 12 channels and photoemission from seven groups on silicon. Between channels, a change in the insulator's conduction edge over the channel's valence edge was 0.68 eV off (root mean square), where 0.5 was allowed and predicting no change gives 0.70. A change of insulator was 0.69 eV off for electrons, against 0.64, and 0.87 for holes, against 0.92. Without silica, both were about twice as far off as predicting no change. Against internal photoemission, the conduction edges of insulators other than silica lay 0.5 eV too low on silicon, on average, and 0.5 eV too high on germanium. Barriers for holes were 0.7 eV too high on average, and Al₂O₃'s and HfO₂'s on silicon 0.9 to 2.3 eV too high. Nine of the alloy channels weren't compared, SiGe among them. The channel's gap, which the barrier for electrons subtracts, is unchecked, as are the density, the permittivity and the bonds.", "properties": {}}, "caveats": ["By our own rule, a cell is partly crystallised if its cations' strongest Bragg peak is over half a perfect crystal's. Glassy ones have 0.15 to 0.4 of it, and some lie between.", "The hybrid's gaps of these glasses can miss those of real films by about 2 eV either way. Silica's is 9.9 eV against a measured 8.9 (Afanas'ev and Stesmans, 2000)."], "quench_ps": 13.8, "partly_crystallised": false, "density_g_cm3": 5.402, "optical_permittivity_zz": 2.932, "gap_ev": {"r2scan": 5.252, "hse06": 6.335, "dielectric_dependent_pbe0": 7.976, "dielectric_dependent_pbe0_with_vibrations": 7.633}, "cations": {"Hf": {"anions_around": 5.524, "median_bond_angstrom": 2.082}, "Si": {"anions_around": 4.0, "median_bond_angstrom": 1.626}}, "largest_force_left_ev_angstrom": 0.062, "structure_from_learned_potential": {"lattice_angstrom": [[11.731, 0.0, 0.0], [0.0, 11.731, 0.0], [0.0, 0.0, 11.731]], "sites_fractional": [["O", 0.1483, 0.4706, 0.559], ["O", 0.8425, 0.0785, 0.0049], ["O", 0.688, 0.2833, 0.8923], ["O", 0.2872, 0.9006, 0.9766], ["O", 0.1181, 0.6584, 0.3771], ["O", 0.5123, 0.3293, 0.489], ["Hf", 0.3743, 0.2646, 0.7466], ["Hf", 0.6524, 0.6639, 0.8136], ["Si", 0.561, 0.4494, 0.4537], ["Hf", 0.7864, 0.4471, 0.9302], ["Hf", 0.5192, 0.0277, 0.683], ["Hf", 0.2752, 0.9669, 0.5548], ["Hf", 0.791, 0.093, 0.1601], ["O", 0.3007, 0.6534, 0.521], ["O", 0.8862, 0.2199, 0.2092], ["O", 0.0001, 0.6892, 0.7688], ["Hf", 0.0447, 0.9629, 0.6668], ["O", 0.2612, 0.8495, 0.4072], ["O", 0.0516, 0.3141, 0.4266], ["Si", 0.9153, 0.3506, 0.1777], ["O", 0.2905, 0.0694, 0.4204], ["O", 0.8817, 0.3747, 0.0453], ["Si", 0.4464, 0.4565, 0.2244], ["Hf", 0.1378, 0.1672, 0.4207], ["O", 0.8915, 0.4117, 0.7953], ["O", 0.5481, 0.2153, 0.704], ["O", 0.6857, 0.6189, 0.175], ["O", 0.6814, 0.4908, 0.7869], ["O", 0.4746, 0.5457, 0.4987], ["O", 0.5862, 0.7833, 0.4498], ["Si", 0.9185, 0.7137, 0.6604], ["Hf", 0.2025, 0.3454, 0.1947], ["O", 0.0881, 0.9792, 0.0607], ["Si", 0.9273, 0.9577, 0.3564], ["O", 0.4461, 0.2772, 0.8979], ["O", 0.0994, 0.9655, 0.8176], ["O", 0.1886, 0.2019, 0.2617], ["O", 0.8188, 0.956, 0.4437], ["Hf", 0.4214, 0.1832, 0.4564], ["O", 0.2181, 0.2917, 0.8038], ["O", 0.432, 0.912, 0.2564], ["O", 0.2028, 0.3094, 0.032], ["O", 0.4307, 0.0075, 0.8284], ["Si", 0.1836, 0.232, 0.9211], ["O", 0.6954, 0.8221, 0.8332], ["O", 0.3699, 0.1165, 0.6326], ["O", 0.1389, 0.0793, 0.586], ["Hf", 0.5086, 0.0572, 0.2001], ["O", 0.5352, 0.6799, 0.6982], ["O", 0.6562, 0.0067, 0.2758], ["Hf", 0.6523, 0.9407, 0.4434], ["O", 0.1004, 0.7619, 0.0111], ["O", 0.6304, 0.1635, 0.1132], ["Si", 0.5931, 0.5783, 0.08], ["O", 0.4557, 0.1774, 0.295], ["O", 0.0439, 0.3946, 0.1984], ["O", 0.2549, 0.1144, 0.9265], ["O", 0.7698, 0.2709, 0.6868], ["O", 0.3315, 0.6995, 0.2992], ["O", 0.4344, 0.0602, 0.0474], ["Hf", 0.3116, 0.4517, 0.527], ["O", 0.4473, 0.3482, 0.1395], ["O", 0.826, 0.4244, 0.2554], ["O", 0.8963, 0.8534, 0.6607], ["O", 0.9783, 0.6842, 0.5428], ["O", 0.6729, 0.0796, 0.7926], ["Hf", 0.9416, 0.2484, 0.7643], ["Si", 0.3211, 0.8382, 0.2732], ["Hf", 0.5541, 0.2877, 0.0209], ["Si", 0.3539, 0.0184, 0.9431], ["O", 0.3245, 0.4474, 0.2899], ["O", 0.2215, 0.8536, 0.1825], ["Hf", 0.7509, 0.5518, 0.3142], ["Si", 0.2427, 0.7053, 0.4087], ["O", 0.0442, 0.2003, 0.9026], ["Hf", 0.785, 0.4609, 0.6498], ["O", 0.5433, 0.0636, 0.4998], ["Hf", 0.9592, 0.7287, 0.9237], ["O", 0.0142, 0.0577, 0.3909], ["O", 0.9948, 0.8382, 0.3758], ["O", 0.036, 0.287, 0.6418], ["Hf", 0.4702, 0.7231, 0.5556], ["O", 0.4222, 0.8858, 0.6076], ["O", 0.8837, 0.6446, 0.3474], ["Hf", 0.7758, 0.943, 0.7596], ["O", 0.6363, 0.4478, 0.0371], ["O", 0.9201, 0.4516, 0.5541], ["O", 0.8303, 0.6136, 0.9396], ["O", 0.9091, 0.0749, 0.7529], ["O", 0.5619, 0.4619, 0.3124], ["O", 0.3728, 0.4117, 0.6729], ["Si", 0.9907, 0.7063, 0.4084], ["O", 0.6642, 0.9361, 0.6269], ["O", 0.2822, 0.2897, 0.4808], ["O", 0.5817, 0.6503, 0.9656], ["Si", 0.1749, 0.8724, 0.0539], ["Si", 0.0414, 0.3863, 0.5417], ["Hf", 0.991, 0.028, 0.9368], ["O", 0.4703, 0.5662, 0.1433], ["O", 0.8988, 0.8805, 0.8991], ["O", 0.1587, 0.8583, 0.6079], ["O", 0.6931, 0.4831, 0.4857], ["O", 0.8828, 0.9687, 0.2276], ["O", 0.8005, 0.639, 0.6764], ["Si", 0.6694, 0.2179, 0.7704]]}, "structure_after_r2scan": {"lattice_angstrom": [[11.764, -0.395, -0.106], [-0.395, 11.704, -0.115], [-0.106, -0.115, 11.761]], "sites_fractional": [["O", 0.1556, 0.4647, 0.5625], ["O", 0.8446, 0.0718, 0.9984], ["O", 0.6875, 0.2777, 0.8985], ["O", 0.2912, 0.917, 0.9889], ["O", 0.1114, 0.6544, 0.3822], ["O", 0.5154, 0.3296, 0.495], ["Hf", 0.3794, 0.2637, 0.7416], ["Hf", 0.6529, 0.6567, 0.814], ["Si", 0.564, 0.452, 0.4591], ["Hf", 0.7825, 0.4465, 0.9325], ["Hf", 0.5147, 0.026, 0.6819], ["Hf", 0.2683, 0.9663, 0.5507], ["Hf", 0.796, 0.0877, 0.1539], ["O", 0.3044, 0.6476, 0.5113], ["O", 0.8989, 0.2174, 0.1981], ["O", 0.9983, 0.6989, 0.7646], ["Hf", 0.0387, 0.9811, 0.6611], ["O", 0.2662, 0.8428, 0.4073], ["O", 0.0482, 0.3017, 0.4379], ["Si", 0.9178, 0.3528, 0.1755], ["O", 0.2873, 0.0648, 0.4134], ["O", 0.8834, 0.3828, 0.0454], ["Si", 0.4515, 0.4481, 0.2256], ["Hf", 0.1407, 0.1667, 0.414], ["O", 0.8913, 0.4176, 0.8018], ["O", 0.5493, 0.2133, 0.7058], ["O", 0.6932, 0.61, 0.1737], ["O", 0.6803, 0.483, 0.7847], ["O", 0.48, 0.5468, 0.4997], ["O", 0.5728, 0.7898, 0.4473], ["Si", 0.9144, 0.7222, 0.6585], ["Hf", 0.2007, 0.3538, 0.1921], ["O", 0.086, 0.978, 0.0603], ["Si", 0.9233, 0.9487, 0.3517], ["O", 0.4468, 0.2836, 0.894], ["O", 0.1004, 0.9855, 0.8105], ["O", 0.1839, 0.2086, 0.2549], ["O", 0.8184, 0.9402, 0.4411], ["Hf", 0.4247, 0.1784, 0.4563], ["O", 0.226, 0.2814, 0.8005], ["O", 0.429, 0.9106, 0.2462], ["O", 0.2085, 0.3315, 0.0276], ["O", 0.4159, 0.0277, 0.8268], ["Si", 0.188, 0.2415, 0.9234], ["O", 0.6935, 0.8194, 0.8367], ["O", 0.371, 0.1133, 0.6252], ["O", 0.1449, 0.0885, 0.58], ["Hf", 0.5173, 0.0566, 0.2004], ["O", 0.5361, 0.6793, 0.6983], ["O", 0.6576, 0.0094, 0.2812], ["Hf", 0.6519, 0.9435, 0.4459], ["O", 0.1054, 0.7631, 0.0048], ["O", 0.6431, 0.1607, 0.1171], ["Si", 0.5962, 0.5689, 0.0785], ["O", 0.4691, 0.1716, 0.2988], ["O", 0.0467, 0.4044, 0.2025], ["O", 0.2489, 0.125, 0.9493], ["O", 0.7711, 0.2666, 0.693], ["O", 0.3168, 0.6959, 0.2865], ["O", 0.4465, 0.0925, 0.0416], ["Hf", 0.3157, 0.4475, 0.5272], ["O", 0.4518, 0.336, 0.1448], ["O", 0.8243, 0.4103, 0.2561], ["O", 0.8888, 0.8588, 0.6614], ["O", 0.968, 0.6922, 0.5401], ["O", 0.6668, 0.0758, 0.7946], ["Hf", 0.9386, 0.2549, 0.7765], ["Si", 0.3155, 0.8362, 0.2699], ["Hf", 0.5476, 0.271, 0.0234], ["Si", 0.3514, 0.0385, 0.9469], ["O", 0.3311, 0.444, 0.2916], ["O", 0.2117, 0.8588, 0.1872], ["Hf", 0.7507, 0.5368, 0.3105], ["Si", 0.2414, 0.6984, 0.4033], ["O", 0.0467, 0.2096, 0.9094], ["Hf", 0.7894, 0.4602, 0.6533], ["O", 0.5433, 0.063, 0.5035], ["Hf", 0.9598, 0.7315, 0.92], ["O", 0.0113, 0.053, 0.3908], ["O", 0.9942, 0.8345, 0.3642], ["O", 0.034, 0.2888, 0.6558], ["Hf", 0.4678, 0.7253, 0.5596], ["O", 0.4113, 0.8834, 0.6115], ["O", 0.8838, 0.6351, 0.3429], ["Hf", 0.7716, 0.9436, 0.7625], ["O", 0.6337, 0.4393, 0.0364], ["O", 0.9252, 0.4462, 0.5617], ["O", 0.8243, 0.6171, 0.935], ["O", 0.9066, 0.0787, 0.7547], ["O", 0.565, 0.4588, 0.3172], ["O", 0.3785, 0.4124, 0.6722], ["Si", 0.9884, 0.7058, 0.4067], ["O", 0.659, 0.9359, 0.6282], ["O", 0.2871, 0.2848, 0.4763], ["O", 0.5835, 0.6396, 0.9651], ["Si", 0.1744, 0.8786, 0.0563], ["Si", 0.0419, 0.3803, 0.5502], ["Hf", 0.9963, 0.0316, 0.9359], ["O", 0.4755, 0.5566, 0.1443], ["O", 0.904, 0.8797, 0.895], ["O", 0.1394, 0.8683, 0.6028], ["O", 0.6986, 0.4842, 0.4884], ["O", 0.8762, 0.9622, 0.2241], ["O", 0.7979, 0.6388, 0.6775], ["Si", 0.6694, 0.2144, 0.7746]]}, "run_times": ["r²SCAN and HSE06 on the channel's crystal in our DFT code (8 atoms): 26 s on 16 vCPUs (Intel Xeon).", "melt, quench and vibrations of the glass with PET-MAD, 6 runs (105 atoms): 1,187 to 1,259 s each on 4 vCPUs (Intel Xeon).", "r²SCAN relaxation of the glass in our DFT code, 6 runs (105 atoms): 178 to 429 s each on 16 vCPUs (AMD EPYC, Intel Xeon).", "levels of the glass in our DFT code, once with HSE06 and twice with dielectric-dependent PBE0, 6 runs (105 atoms): 356 to 573 s each on 16 vCPUs (AMD EPYC, Intel Xeon).", "melt and quench of the insulator on the channel with PET-MAD, 10 runs (224 atoms): 800 to 2,045 s each on 16 vCPUs (AMD EPYC, Intel Xeon).", "r²SCAN relaxation of the stack in our DFT code, 10 runs (224 atoms): 134 to 281 s each on 16 vCPUs (AMD EPYC, Intel Xeon)."]}